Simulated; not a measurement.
{"formula": "La2Ir4ZnAs3", "space_group": "P-4m2", "property": "relaxed structure and formation energy", "method": {"name": "r²SCAN", "program": "our DFT code", "known_error": "On compounds other than oxides and halides in our tests, it missed measured formation enthalpies by 0.06 eV per atom and volumes by 1.6% on average. Its competing phases and elements may have used any of our builds. Put on one zero, their energies agreed within 0.13 meV per atom in nine of ten, but about one magnetic run in fifty ended in another state."}, "notes": ["A learned potential took the relaxation's first steps, and DFT finished it. No distortion of lower symmetry was looked for, except any that an order of spins or orbitals brings, so the crystal may be unstable against one.", "The values with spin–orbit coupling rest on a further run, with no atom moved. All the others leave it out. In our tests on six compounds, our DFT code and VASP differed by 0.01 eV per atom on average in the coupling's effect on the formation energy.", "The hull is built from a list of measured and predicted phases of these elements, in the same method. Most of those were relaxed by a learned potential and then loosely by DFT, which in a few left the potential's cell as it was.", "In our tests the cohesive energies of 22 transition metals missed by 0.4 eV per atom on average, and a compound carries its elements' errors in proportion.", "The states at the Fermi level are averaged over about 0.1 eV.", "A label such as Ir1 counts that element's sites, in the structure's order.", "Our list of phases has no other structure of this formula, so none was compared."], "structure": {"cell": {"a": 4.231, "c": 10.316}, "sites": [["La", "2g", 0, 0.5, 0.2556], ["Ir", "1a", 0, 0, 0], ["Ir", "1b", 0.5, 0.5, 0], ["Ir", "2g", 0, 0.5, 0.6298], ["Zn", "1c", 0.5, 0.5, 0.5], ["As", "1d", 0, 0, 0.5], ["As", "2g", 0, 0.5, 0.8641]], "relaxed_in": "r²SCAN", "before_relaxation": {"source": "a calculated one from the Alexandria database", "space_group": "P-4m2", "cell": {"a": 4.249, "c": 10.437}, "sites": [["La", "2g", 0, 0.5, 0.2549], ["Ir", "1a", 0, 0, 0], ["Ir", "1b", 0.5, 0.5, 0], ["Ir", "2g", 0, 0.5, 0.6317], ["Zn", "1c", 0.5, 0.5, 0.5], ["As", "1d", 0, 0, 0.5], ["As", "2g", 0, 0.5, 0.8642]]}}, "values": {"formation_energy_eV_per_atom": -0.838, "energy_above_hull_meV_per_atom": 29, "cohesive_energy_eV_per_atom": 5.48, "band_gap_eV": 0.0, "states_at_fermi_level_per_eV_per_atom": 0.41, "unenhanced_sommerfeld_coefficient_mJ_per_K2_per_mol_of_atoms": 0.95, "density_g_per_cm3": 12.02, "volume_Å3_per_atom": 18.47, "magnetic_order": "none", "formation_energy_with_spin_orbit_eV_per_atom": -0.822, "band_gap_with_spin_orbit_eV": 0.0, "states_at_fermi_level_with_spin_orbit_per_eV_per_atom": 0.44, "dimensions_of_bonding": 3, "is_polar": false, "nearest_neighbours_Å": {"Ir–As": 2.42, "Ir–Zn": 2.5, "La–Ir": 3.22}, "neighbours": {"La": "8 Ir (4 at 3.22 and 4 at 3.38 Å), 6 As (4 at 3.24 and 2 at 3.29 Å) and 2 Zn at 3.29 Å [LaAs₆ trigonal prism; 1 more As at 4.04 Å]", "Ir1 and Ir2": "4 As at 2.54 Å, 4 Ir at 2.99 Å and 4 La at 3.38 Å [IrAs₄ tetrahedron]", "Ir3": "3 As (1 at 2.42 and 2 at 2.50 Å), 2 Zn at 2.50 Å and 4 La at 3.22 Å", "Zn": "4 Ir at 2.50 Å, 4 As at 2.99 Å and 4 La at 3.29 Å", "As1": "4 Ir at 2.50 Å, 4 Zn at 2.99 Å and 4 La at 3.29 Å", "As2": "5 Ir (1 at 2.42 and 4 at 2.54 Å) and 4 La at 3.24 Å"}, "lowest_mixture_of_other_formulas": [{"formula": "LaAs", "space_group": "Fm-3m", "share_of_atoms": 0.4, "formation_energy_eV_per_atom": -1.838, "structure_is_from": "the Materials Project"}, {"formula": "Ir3Zn", "space_group": "Imm2", "share_of_atoms": 0.4, "formation_energy_eV_per_atom": -0.122, "structure_is_from": "OQMD"}, {"formula": "IrAs2", "space_group": "P2_1/c", "share_of_atoms": 0.15, "formation_energy_eV_per_atom": -0.555, "structure_is_from": "the Materials Project"}, {"formula": "Ir", "share_of_atoms": 0.05}], "energy_above_that_mixture_meV_per_atom": 29}, "notes_on_the_results": {"notes": ["Through its 6 As, La shares faces with 2 La, edges with 2 La, 9 Ir and 2 Zn, and corners with 8 La (La–As–La 126 to 135°), 10 Ir and 4 Zn. Through their 4 As, Ir1 and Ir2 each share edges with 4 La and 4 Ir, and corners with 8 La and 8 Ir (Ir–As–Ir 113 to 124°). Through its 3 As, Ir3 shares edges with 5 La and 2 Zn, and corners with 2 La, 10 Ir (Ir–As–Ir 107 to 124°) and 4 Zn. Through its 4 As, Zn shares edges with 4 La, 4 Ir and 4 Zn, and corners with 8 La, 8 Ir and 4 Zn (Zn–As–Zn 180°).", "The formation energy is relative to double hcp La, fcc Ir, hcp Zn and black As (not its usual form).", "No lower state came from starting with parallel spins."]}, "run_times": {"relaxation_and_ground_state": ["The learned potential PET-MAD, first guess at the structure, which DFT may not use (10 atoms): 18 s on 4 vCPUs (AMD EPYC).", "Our DFT code, r²SCAN single point, 5 runs (10 atoms): from 13 s (64 k-points, spin-polarised) to 26 s (486 k-points) on 4 vCPUs (AMD EPYC), summing to 94 s.", "Our DFT code, r²SCAN relaxation (10 atoms, 196 k-points, 7 steps): 30 s on 4 vCPUs (AMD EPYC).", "Our DFT code, r²SCAN single point with band energies (10 atoms, 256 k-points, bands at 126 k-points): 14 s on 16 vCPUs (AMD EPYC).", "Our DFT code, r²SCAN single point with density of states (10 atoms, 147 k-points, 1,176-point k-mesh for the density of states): 35 s on 4 vCPUs (AMD EPYC).", "Our DFT code, r²SCAN+SOC single point with density of states (10 atoms, 147 k-points, 1,176-point k-mesh for the density of states): 39 s on 16 vCPUs (AMD EPYC).", "Together these used 26 vCPU-minutes."]}}